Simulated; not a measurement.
{"formula": "Ag2SO4", "space_group": "Fddd", "property": "point defect", "of": {"defect": "interstitial Li"}, "method": {"name": "r²SCAN supercell at one k-point, searched from several starting structures in PBEsol, corrected for its size, and set against HSE06's band edges", "program": "VASP 6.6.1, with our DFT code for the band edges and the permittivity, and pydefect 0.10.1 for the correction", "known_error": "This sort of defect wasn't checked systematically, but donors' levels deeper than 0.1 eV were 0.4 eV from measured ones on average, and anion vacancies' 0.6 eV; formation energies were 0.5 eV off for Schottky and Frenkel pairs, nearly all in halides, and a like calculation of neutral oxygen vacancies was 0.8 eV off."}, "notes": ["Charges from +1 to −1 were calculated, in a supercell of 56 atoms whose images lie 10.0 Å apart. There, at one mean-value k-point, away from Γ, VASP relaxed six defect structures with PBEsol, and then, with r²SCAN, the best at each charge that the defect held. A relaxation stops, often at its first step in the second functional, once it is predicted to gain under 4 meV more in the first or 8 meV in the second, and that gain is counted. One that runs out of steps may have up to 50 meV left. The size correction (after Kumagai and Oba) uses a static permittivity of 6.1 to 15.6 by axis.", "Only its likeliest places were calculated, so a lower one may have been missed. Only the nearest neighbours are listed, so longer bonds may be left out.", "The remaining notes are on the crystal's structure and ground state.", "r²SCAN puts Cu's and Ag's filled d levels too high, so such a compound's gap is typically 0.8 to 1.5 eV too narrow, and can close."], "caution": "Some of these results are doubtful; see the notes after them.", "values": {"stable_charges": null, "transition_levels": null, "formation_energy_with_fermi_level_at_valence_band_top_eV": null, "formation_energy_with_fermi_level_in_mid_gap_eV": null}, "structure": {"origin_choice": 2, "cell": {"a": 5.573, "b": 10.963, "c": 12.541}, "sites": [["Ag", "16f", 0.125, 0.4263, 0.125], ["S", "8a", 0.125, 0.125, 0.125], ["O", "32h", 0.0267, 0.2955, 0.4436]], "relaxed_in": "r²SCAN", "starting_structure": "a measured one from the Crystallography Open Database"}, "ground_state": {"method": "r²SCAN", "program": "our DFT code", "energy_above_hull_meV_per_atom": 0, "magnetic_order": "none"}, "notes_on_the_results": {"notes": ["The band edges are HSE06's, by our DFT code, 3.0 eV apart. Aligned by the mean electrostatic potential, HSE06's valence-band top lies 0.88 eV below r²SCAN's, and its conduction-band bottom 0.49 eV above r²SCAN's, whose gap is 1.64 eV with the supercell's settings. Unless it is said below, a deep level stays put while those edges move, so its depth changes by that edge's shift.", "The defect's levels aren't settled, since at a charge of −1 the whole cell rearranged. Started from the same rearrangement, the perfect supercell gains nothing that matters in PBEsol, so the rearrangement is the defect's own, and reaches too far for this cell.", "The study goes on without counting those runs of the defect, so none of the numbers below is settled. That leaves no calculated state at a charge of −1, though one there may be stable. It may lie far lower, so any formation energy below may be far too high, and any charge beyond those that were calculated is a guess. As the Fermi level rises through the gap, the defect's charge goes from +1 to 0. (+1/0) is shallow: no deeper state of its electron was found, and a hydrogen-like model with a calculated band mass of 0.47 free-electron masses binds it by roughly 0.063 eV.", "At a charge of +1, it has 4 O at 1.95 to 2.01 Å.", "Formation energy, not settled: 1.64 eV with the Fermi level in mid-gap (0.13 eV at the valence-band top and 3.08 eV at the conduction-band bottom), under the conditions of growth that favour the defect most, with a chemical potential, counted from the element at 0 K, of −4.00 eV for Li, in equilibrium with solid Ag₃SO₄ from our own calculations and solid Li₂SO₄ from the Materials Project.", "At a charge of −1 at least one starting structure didn't settle, or rearranged the whole cell, and is left out.", "These further numbers aren't settled. A state at a charge of −1 isn't counted, since the whole cell rearranged. If it is counted, then by r²SCAN's own states, at +1 and −1, (+1/−1) lies 0.34 eV below the conduction-band bottom.", "The remaining notes are on the crystal's structure and ground state.", "Its cell's b ends 7% longer than in the measured structure from which it began, which is beyond the usual error."]}, "run_times": {"this_property": ["Our DFT code, r²SCAN single point (14 atoms, 4×4×4 k-mesh): 10 s on 4 vCPUs (AMD EPYC).", "Our DFT code, HSE06 single point with band energies (14 atoms, 4×4×4 k-mesh, bands at 1 k-point): 40 s on 16 vCPUs (AMD EPYC).", "Our DFT code, r²SCAN single point with band energies (14 atoms, 162 k-points, bands at 4 k-points): 15 s on 4 vCPUs (AMD EPYC).", "Our DFT code, r²SCAN DFPT Γ-point phonons, permittivity and Born charges with their ground state (14 atoms, 96 k-points, further k-points of its own for the field's response): 38 s on 16 vCPUs (AMD EPYC).", "pydefect, finite-size charge corrections, 8 runs: 2 to 3 s each on 4 vCPUs (Intel Xeon), summing to 17 s.", "Its runs, timed or not, include those on the perfect crystal, and any on an element, but not those behind its hull of competing phases."]}}